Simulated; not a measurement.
{"molecule": "MoF5", "what": "How molybdenum pentafluoride ionises, takes up an electron and breaks into ions, in the gas", "formula": "F5Mo", "about": "Each species is calculated as one molecule in vacuum, in its lowest form found. Molecules are chosen to fill series, and some have never been made.", "series": ["The ions of MF5, in the gas", "The ions of MoF4X, in the gas", "The ions of MoX5, in the gas", "The ions of MoH₅₋ₙFₙ, in the gas", "The ions of MoMe₅₋ₙFₙ, in the gas", "The ions of MoFₙ, in the gas", "The ions of MoF₅₋ₙClₙ, in the gas", "Ions by the loss of F from MF5, in the gas", "Ions by the loss of F from MoF4X, in the gas", "Ions by the loss of X from MoF4X, in the gas", "Ions by the loss of X from MoX5, in the gas", "Ions by the loss of F from MoH₅₋ₙFₙ, in the gas", "Ions by the loss of F from MoFₙ, in the gas", "Ions by the loss of F from MoF₅₋ₙClₙ, in the gas"], "method": {"program": "PySCF 2.15.1, with density fitting. Our own code converges most of its orbitals, by direct minimisation, moves the atoms, and does some of its sums in a faster order.", "structures": "Relaxed in ωB97X-D3(BJ) and def2-TZVP (def2-SVP on C and H past 12 atoms), with core potentials beyond Kr, and with diffuse s and p functions for an anion. Differences of its forces gave the harmonic vibrations. Hirshfeld's charges and spins rest on spherical, spin-restricted Hartree–Fock atoms in their ground configurations, with fractional fillings.", "search": "A neutral's shapes, conformers and spins were searched with the learned potential OrbMol-v2, and then with DFT. Each ion was relaxed in its likely spins, first in def2-SVP, from the neutral's structure, from forms that the potential proposed and, with up to 8 atoms, from stretched and bent ones. It's the lowest form that any start reached, even if its bonds changed. Other isomers weren't searched for, and may lie lower.", "energies": "Differences of single points on those structures, with all electrons and scalar relativity (X2C), in x2c-TZVPPall with diffuse s, p and d functions (on H, x2c-TZVPall with a diffuse s). Each electronic state is the lowest found in ωB97X-D3(BJ), and the other methods start from it. Open shells are unrestricted, and so is a singlet where that was found to lower it. The main method is ωB97M-V, whose VV10 term is added after convergence, and B2GP-PLYP is a double hybrid. Each species has the spin that is lowest in ωB97M-V, unless all three other functionals put another lower. PBE0, and r²SCAN more so, tend to spread a hole or an extra electron too widely, which makes such ions too stable. An anion counts only if it holds its electron, in ωB97M-V and at its own structure, since the energy of one that doesn't depends on the basis.", "CCSD(T)": "On BHandHLYP's determinant of the same state, in x2c-QZVPPall with diffuse s to f functions (on H, x2c-TZVPPall with diffuse s and p). The empty orbitals are cut to the natural ones with fillings over about 10⁻⁴, and MP2 adds the rest. The valence is correlated, with the outer core of groups 1 to 12 and the filled d shell of groups 13 and 14. It isn't extrapolated to a complete basis.", "shared_terms": "Every method's value includes the same spin–orbit shift, from two-component X2C with Boettger's screening, in a split-valence basis, with 30% exact and 70% non-collinear Slater exchange, whose spin part is scaled where a transition metal's spin would otherwise change. In tests that scaling itself lowered a state by up to 0.14 eV (2% of an ionisation energy), and which states had it isn't recorded. The shift can also miss much of a degenerate level's lowering, which matters most in small radicals of heavy metals. Adiabatic values and thresholds are for 0 K, with the same unscaled zero-point energies. Vertical ones have none. An affinity is positive where the anion lies below the neutral.", "neutrals_whose_search_was_refined_in_PBE0-D3(BJ)_in_dft": ["MoF5", "MoF4"]}, "checks_against_measurements": ["On 24 measured vertical ionisation energies of transition metals' compounds (d⁰ and d¹⁰ halides and oxides, metallocenes and two carbonyls), ωB97M-V is off by a mean of 0.22 eV (2.3%), which passes the limit of 5% that was set beforehand, as do its trends. It had no case like this one, so this counts as unchecked.", "On 23 measured adiabatic ionisation energies of transition metals' compounds (small oxides, carbonyls, Cp compounds and three monofluorides), ωB97M-V is off by a mean of 0.22 eV (2.9%), which passes the limit of 5% that was set beforehand, as do its trends. It had no case like this one, so this counts as unchecked.", "On 36 measured adiabatic electron affinities of transition metals' compounds (mostly oxides and carbonyls, with only two halides), ωB97M-V is off by a mean of 0.20 eV (9.8%), which passes the limit of 12% that was set beforehand, as do its trends. It had no case like this one, so this counts as unchecked.", "On 14 measured vertical detachment energies (two thirds of them of metal halides' closed-shell anions), ωB97M-V is off by a mean of 0.13 eV (2.7%), but that is too few to judge. It gave no value for 1 more. Its mean signed error is -2.0%, and its largest is 0.22 eV. Its differences between related molecules are 17% off, and 5 of the 5 that are clearly not zero have the right sign. The other methods' mean errors are PBE0-D3(BJ) 11.1% on 14, r²SCAN-D4 15.0% on 14, B2GP-PLYP-D3(BJ) 5.4% on 14, CCSD(T) 1.2% on 14.", "On 16 measured thresholds of dissociative ionisation (of halomethanes, three hydrides and three carbonyls), ωB97M-V is off by a mean of 0.25 eV (2.1%), which passes the limit of 3% that was set beforehand, as do its trends. It had no case like this one, so this counts as unchecked.", "Vertical affinities and the other thresholds have no check of their own."], "check_of_the_search": "120 of these molecules, of up to 25 atoms, were drawn at random and calculated again from other starts, with twice the search. Of 63 main-group ones, 59 kept their ionisation energies and adiabatic affinity within 0.05 eV (about 0.5% of an ionisation energy), and in 1 a value changed by over 0.2 eV or only one search found the ion. Of 57 with a transition metal, 54 kept their ionisation energies and adiabatic affinity within 0.05 eV (about 0.5% of an ionisation energy), and in none a value changed by over 0.2 eV or only one search found the ion.", "check_in_a_second_code": "Psi4 1.11 repeated ωB97M-V's single points for 56 small molecules drawn at random, from its own first guess and with no search for the electronic state. Of 99 adiabatic ionisation energies and affinities, 88 agree within 0.02 eV (about 0.2% of an ionisation energy, or 1% of an affinity), and 9 differ by over 0.1 eV. In 8 of those Psi4's total energies are the higher, as they would be if it stopped in a higher state. The median difference is 0.3 meV. ", "doubts": ["Some of these results are doubtful; see the notes after them."], "ionisation": {"vertical_ionisation_energy": {"eV": {"ωB97M-V": 10.62, "PBE0-D3(BJ)": 10.45, "r²SCAN-D4": 9.87, "B2GP-PLYP-D3(BJ)": 10.19, "CCSD(T)": 10.38}, "agreement": "They agree on its sign, and span 0.75 eV (7% of ωB97M-V's).", "of_which_eV": {"spin–orbit": 0.01}}, "adiabatic_ionisation_energy": {"eV": {"ωB97M-V": 10.23, "PBE0-D3(BJ)": 10.07, "r²SCAN-D4": 9.68, "B2GP-PLYP-D3(BJ)": 9.97, "CCSD(T)": 10.1}, "agreement": "They agree on its sign, and span 0.55 eV (5% of ωB97M-V's).", "of_which_eV": {"zero-point": 0.05, "spin–orbit": 0.01}}, "the_ion's_relaxation_from_the_neutral's_structure_in_ωB97M-V_eV": -0.44, "the_orbital_that_is_emptied_in_ωB97M-V": {"percent_on": {"Mo 4d": 62, "F 2p": 32, "beyond the free atoms' filled and partly filled shells": 6}, "rms_radius_Å": 1.3, "without_that_electron_it_is_a": "singlet"}}, "attachment": {"vertical_electron_affinity": {"eV": {"ωB97M-V": 2.66, "PBE0-D3(BJ)": 2.55, "r²SCAN-D4": 2.16, "B2GP-PLYP-D3(BJ)": 2.58, "CCSD(T)": 2.7}, "agreement": "They agree on its sign, and span 0.54 eV (20% of ωB97M-V's).", "of_which_eV": {"spin–orbit": -0.01}}, "adiabatic_electron_affinity": {"eV": {"ωB97M-V": 3.35, "PBE0-D3(BJ)": 3.17, "r²SCAN-D4": 2.88, "B2GP-PLYP-D3(BJ)": 3.25, "CCSD(T)": 3.36}, "agreement": "They agree on its sign, and span 0.48 eV (14% of ωB97M-V's).", "of_which_eV": {"zero-point": 0.03, "spin–orbit": -0.01}}, "anion's_vertical_detachment_energy": {"eV": {"ωB97M-V": 3.94, "PBE0-D3(BJ)": 3.78, "r²SCAN-D4": 3.32, "B2GP-PLYP-D3(BJ)": 3.77, "CCSD(T)": 3.92}, "agreement": "They agree on its sign, and span 0.62 eV (16% of ωB97M-V's).", "of_which_eV": {"spin–orbit": -0.04}}, "the_ion's_relaxation_from_the_neutral's_structure_in_ωB97M-V_eV": -0.65, "the_extra_electron's_orbital_in_the_relaxed_anion_in_ωB97M-V": {"percent_on": {"Mo 4d": 67, "F 2p": 26, "beyond the free atoms' filled and partly filled shells": 6}, "rms_radius_Å": 1.3, "without_that_electron_it_is_a": "doublet"}}, "breaking": {"a_threshold_is": "The least energy that an electron has to bring, for two parts at rest in their lowest forms. An ion can appear later than that, since no barrier or rate of breaking is calculated, and attachment happens only at the molecule's resonances, which aren't calculated either. A negative threshold means that the step gives out energy. To break a bond into neutrals or an ion pair, an electron usually has to excite the molecule first, which can take several eV more than the energy given. Only the breaks that are listed were calculated, and another, such as one within a ligand or the loss of H2 or HX, may need less.", "breaks": [{"parts": [{"species": "MoF4", "name": "molybdenum tetrafluoride", "spins": {"MoF4": "triplet", "MoF4⁺": "doublet", "MoF4⁻": "quartet"}, "in_ωB97M-V_eV": {"adiabatic ionisation energy": 9.56, "adiabatic electron affinity": 2.45}}, {"species": "F", "name": "fluorine atom", "spins": {"F": "doublet", "F⁺": "triplet", "F⁻": "singlet"}, "in_ωB97M-V_eV": {"adiabatic ionisation energy": 17.43, "adiabatic electron affinity": 3.34}}], "thresholds": [{"bond dissociation energy at 0 K": "MoF5 → MoF4 + F", "eV": {"ωB97M-V": 3.95, "PBE0-D3(BJ)": 3.92, "r²SCAN-D4": 4.35, "B2GP-PLYP-D3(BJ)": 4.01, "CCSD(T)": 4.02}, "agreement": "They agree on its sign, and span 0.43 eV (11% of ωB97M-V's).", "of_which_eV": {"zero-point": -0.1, "spin–orbit": 0.01}}, {"dissociative ionisation": "e⁻ + MoF5 → MoF4⁺ + F + 2 e⁻", "eV": {"ωB97M-V": 13.51, "PBE0-D3(BJ)": 13.41, "r²SCAN-D4": 13.54, "B2GP-PLYP-D3(BJ)": 13.47, "CCSD(T)": 13.54}, "agreement": "They agree on its sign, and span 0.13 eV (1% of ωB97M-V's).", "of_which_eV": {"zero-point": -0.05, "spin–orbit": 0.01}, "dissociation_energy_of_MoF5⁺_into_these_in_ωB97M-V_eV": 3.28}, {"dissociative ionisation": "e⁻ + MoF5 → MoF4 + F⁺ + 2 e⁻", "eV": {"ωB97M-V": 21.38, "PBE0-D3(BJ)": 21.35, "r²SCAN-D4": 21.87, "B2GP-PLYP-D3(BJ)": 21.38, "CCSD(T)": 21.34}, "agreement": "They agree on its sign, and span 0.53 eV (2% of ωB97M-V's).", "of_which_eV": {"zero-point": -0.1, "spin–orbit": 0.01}, "dissociation_energy_of_MoF5⁺_into_these_in_ωB97M-V_eV": 11.15}, {"dissociative attachment": "e⁻ + MoF5 → MoF4⁻ + F", "eV": {"ωB97M-V": 1.5, "PBE0-D3(BJ)": 1.6, "r²SCAN-D4": 2.13, "B2GP-PLYP-D3(BJ)": 1.61, "CCSD(T)": 1.47}, "agreement": "They agree on its sign, and span 0.66 eV (44% of ωB97M-V's).", "of_which_eV": {"zero-point": -0.11, "spin–orbit": 0.01}, "dissociation_energy_of_MoF5⁻_into_these_in_ωB97M-V_eV": 4.85}, {"dissociative attachment": "e⁻ + MoF5 → MoF4 + F⁻", "eV": {"ωB97M-V": 0.62, "PBE0-D3(BJ)": 0.7, "r²SCAN-D4": 1.06, "B2GP-PLYP-D3(BJ)": 0.65, "CCSD(T)": 0.67}, "agreement": "They agree on its sign, and span 0.44 eV (71% of ωB97M-V's).", "of_which_eV": {"zero-point": -0.1, "spin–orbit": 0.01}, "dissociation_energy_of_MoF5⁻_into_these_in_ωB97M-V_eV": 3.96}, {"ion pair": "e⁻ + MoF5 → MoF4⁺ + F⁻ + e⁻", "eV": {"ωB97M-V": 10.18, "PBE0-D3(BJ)": 10.19, "r²SCAN-D4": 10.26, "B2GP-PLYP-D3(BJ)": 10.12, "CCSD(T)": 10.2}, "agreement": "They agree on its sign, and span 0.14 eV (1% of ωB97M-V's).", "of_which_eV": {"zero-point": -0.05, "spin–orbit": 0.01}}]}], "notes": ["In ωB97M-V the lowest dissociative ionisation here is e⁻ + MoF5 → MoF4⁺ + F + 2 e⁻, at 13.51 eV. It's the lowest in the other methods too.", "In ωB97M-V the lowest dissociative attachment here is e⁻ + MoF5 → MoF4 + F⁻, at 0.62 eV. It's the lowest in the other methods too."]}, "structures": [{"species": "MoF5", "spin": "doublet", "⟨S²⟩_in_ωB97M-V": 0.75, "in_ωB97X-D3(BJ)": {"parts": [{"part": "Mo", "count": 1, "Hirshfeld_charge_e": 1.08, "Hirshfeld_spin": 0.78}, {"part": "F", "count": 2, "distances_Å": {"Mo–F": 1.81}, "Hirshfeld_charge_e": -0.19, "Hirshfeld_spin": 0.04}, {"part": "F", "count": 2, "distances_Å": {"Mo–F": 1.865}, "Hirshfeld_charge_e": -0.27, "Hirshfeld_spin": 0.07}, {"part": "F", "count": 1, "distances_Å": {"Mo–F": 1.79}, "Hirshfeld_charge_e": -0.17, "Hirshfeld_spin": -0.01}], "angles_degrees": {"F–Mo–F": [90, 91, 111, 124, 179]}, "zero_point_energy_eV": 0.304, "harmonic_wavenumbers_cm⁻¹": "65 91 216 221 231 243 291 643 662 704 754 785", "atoms_Å": "Mo 0.000 0.000 0.000; F -1.336 -0.712 -0.993; F 1.250 -0.881 -1.069; F 0.788 1.570 -0.343; F -1.267 0.845 1.077; F 0.437 -1.083 1.383"}}, {"species": "MoF5⁺", "spin": "singlet", "starts_relaxed": {"by the learned potential": 22, "by DFT": 8}, "in_ωB97X-D3(BJ)": {"parts": [{"part": "Mo", "count": 1, "Hirshfeld_charge_e": 1.39}, {"part": "F", "count": 3, "distances_Å": {"Mo–F": 1.755}, "Hirshfeld_charge_e": -0.06}, {"part": "F", "count": 2, "distances_Å": {"Mo–F": 1.786}, "Hirshfeld_charge_e": -0.1}], "angles_degrees": {"F–Mo–F": [90, 120, 180]}, "zero_point_energy_eV": 0.355, "harmonic_wavenumbers_cm⁻¹": "88 97 240 243 294 330 330 736 829 832 856 857", "atoms_Å": "Mo 0.000 0.000 0.000; F -1.264 -0.468 -1.124; F 1.213 -0.806 -1.033; F 0.836 1.529 -0.211; F -1.215 0.802 1.035; F 0.430 -1.058 1.333"}}, {"species": "MoF5⁻", "spin": "triplet", "⟨S²⟩_in_ωB97M-V": 2.01, "spins_relaxed": ["singlet", "triplet"], "electronic_energies_of_other_low_spins_over_this_one_eV": {"singlet": {"ωB97M-V": 0.38, "PBE0-D3(BJ)": 0.4, "r²SCAN-D4": 0.44, "B2GP-PLYP-D3(BJ)": 0.43, "note": "This is a mixture of spins (⟨S²⟩ is 1.00 in ωB97M-V), so the pure singlet's gap may differ much. It's probably about twice as large."}}, "starts_relaxed": {"by the learned potential": 36, "by DFT": 16}, "in_ωB97X-D3(BJ)": {"parts": [{"part": "Mo", "count": 1, "Hirshfeld_charge_e": 0.75, "Hirshfeld_spin": 1.66}, {"part": "F", "count": 3, "distances_Å": {"Mo–F": 1.871}, "Hirshfeld_charge_e": -0.3, "Hirshfeld_spin": 0.05}, {"part": "F", "count": 2, "distances_Å": {"Mo–F": 1.979}, "Hirshfeld_charge_e": -0.42, "Hirshfeld_spin": 0.1}], "angles_degrees": {"F–Mo–F": [90, 120, 180]}, "zero_point_energy_eV": 0.27, "harmonic_wavenumbers_cm⁻¹": "137 138 180 182 213 219 221 522 546 655 669 670", "atoms_Å": "Mo 0.000 0.000 0.000; F -0.804 0.729 1.524; F -0.433 0.662 -1.696; F 1.241 -1.390 0.177; F 1.463 1.324 0.142; F -1.464 -1.323 -0.143"}}], "notes_on_the_results": {"doubts": ["CCSD(T) is unsure, since its triples move it by 0.86 eV for the vertical ionisation energy (and over 0.6 eV for the anion's vertical detachment energy and 1 threshold)."]}, "run_times": ["ωB97X-D3(BJ) relaxations of a neutral species, with its vibrations, and its single points in four functionals and with spin–orbit coupling, and its ions at that structure, its Hartree–Fock orbitals and its dipole in small fields, in PySCF, 3 runs (1 to 6 atoms): 14 to 925 s each on 4 vCPUs (AMD EPYC).", "CCSD(T) in a quadruple-zeta basis, in PySCF, 6 runs (6 atoms): 188 to 4,336 s each on 32 vCPUs (AMD EPYC, Intel Xeon).", "search over the ions' shapes, conformers and spins, with the learned potential OrbMol-v2, 2 runs (5 to 6 atoms): 24 to 30 s each on 4 vCPUs (AMD EPYC).", "ωB97X-D3(BJ) relaxations of a cation, with its vibrations, and its single points in four functionals and with spin–orbit coupling, in PySCF, 3 runs (1 to 6 atoms): 10 to 471 s each on 4 vCPUs (AMD EPYC).", "ωB97X-D3(BJ) relaxations of an anion, with its vibrations, and its single points in four functionals and with spin–orbit coupling, in PySCF, 3 runs (1 to 6 atoms): 13 to 2,392 s each on 4 vCPUs (AMD EPYC).", "CCSD(T) in a quadruple-zeta basis, in PySCF, 6 runs (5 atoms): 572 to 1,121 s each on 16 vCPUs (AMD EPYC, Intel Xeon).", "CCSD(T) in a quadruple-zeta basis, in PySCF, 3 runs (1 atoms): 7 to 8 s each on 4 vCPUs (AMD EPYC)."]}